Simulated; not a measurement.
{"formula": "Ta6NbAl", "space_group": "Pm-3", "property": "Bader charges", "method": {"name": "r²SCAN, with Bader's analysis of the density", "program": "our DFT code", "known_error": "In our tests on over 100 crystals, our DFT code's and VASP's mean charges of an element differed by 0.01 e in the median, and by about 0.3 e at most, in perchlorates, where our DFT code's match a calculation with all the electrons."}, "notes": ["A Bader charge is not an oxidation state: in a salt it's usually smaller, and in an alloy it also counts how the atoms share the space.", "Our own script averages the atoms' charges, and gives any maximum of the density on a bond between two like atoms of a non-metal or metalloid to those atoms.", "Electrons between the atoms, as in an electride, count as an atom's unless the density has a maximum there.", "The values leave out spin–orbit coupling."], "values": {"mean_charges_e": {"Ta": 0.02, "Nb": -0.02, "Al": -0.08}, "mean_basin_volumes_Å3": {"Ta": 18.4, "Nb": 17.3, "Al": 14.8}}, "structure": {"cell": {"a": 5.226}, "sites": [["Ta", "6f", 0.2487, 0, 0.5], ["Nb", "1a", 0, 0, 0], ["Al", "1b", 0.5, 0.5, 0.5]], "relaxed_in": "r²SCAN", "starting_structure": "a calculated one from the Alexandria database"}, "ground_state": {"method": "r²SCAN", "program": "our DFT code", "energy_above_hull_meV_per_atom": 52, "magnetic_order": "none"}, "notes_on_the_results": {"notes": ["The remaining notes are on the crystal's structure and ground state.", "Another structure of this formula, one from our own calculations in space group I2_12_12_1, lies 50 meV per atom below the crystal."]}, "run_times": {"this_property": ["Our DFT code, r²SCAN single point with Bader charges (8 atoms, 686 k-points): 39 s on 4 vCPUs (Intel Xeon)."]}}